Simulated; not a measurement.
{"formula": "TiCoIrGa", "space_group": "F-43m", "property": "altermagnetism and spin splitting", "method": {"name": "r²SCAN", "program": "dft", "known_error": "Its classing of a given order agreed with a second analysis for all 137 antiferromagnets in our tests, so it is as sure as the calculated order and structure."}, "notes": ["The values leave out spin–orbit coupling.", "The remaining notes are on the crystal's structure and ground state.", "r²SCAN can give a metal moments that are too large, or that the real one lacks, and can choose the wrong order."], "values": {"is_altermagnet": false, "largest_spin_moment_within_a_sphere_μB": 1.47}, "structure": {"cell": {"a": 6.004}, "sites": [["Ti", "4a", 0, 0, 0], ["Co", "4c", 0.25, 0.25, 0.25], ["Ir", "4d", 0.75, 0.75, 0.75], ["Ga", "4b", 0.5, 0.5, 0.5]], "relaxed_in": "r²SCAN", "starting_structure": "a calculated one from the Alexandria database"}, "ground_state": {"method": "r²SCAN", "program": "dft", "energy_above_hull_meV_per_atom": 0, "magnetic_order": "antiferromagnetic"}, "notes_on_the_results": {"notes": ["In the calculated order, spins are opposed in 2/3 of the Co–Co pairs at 4.25 Å and in none at 6.00 Å. The real crystal's pattern can be another.", "It isn't an altermagnet, since a translation takes one spin's atoms to the other's, which makes the two spins' bands the same at every k-point. None of the orders that were searched is one.", "The remaining notes are on the crystal's structure and ground state.", "The crystal's relaxation began in space group I-4m2 with 4 atoms in the primitive cell, and ended within 0.03 Å of the higher symmetry of space group F-43m."]}}